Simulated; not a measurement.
{"formula": "LaOTeS2", "space_group": "P4/nmm", "property": "plasma frequency and Fermi velocity", "method": {"name": "r²SCAN", "program": "The DFT code and BoltzTraP2 26.3.1", "known_error": "In our tests on 28 metals, its plasma frequencies missed the measured ones by 13% in the median and were mostly too high, most of all in the magnets Fe and FeSn, at 1.7 and 2.6 times the measured."}, "notes": ["BoltzTraP2 interpolated the bands from 4332 irreducible k-points. The sums over the Fermi surface are at 300 K, without spin–orbit coupling. The plasma frequency is Drude's, unscreened. All electrons are taken to have one mean free path λ, which isn't calculated. Correlations that make electrons heavier are left out."], "values": {"plasma_frequency_eV": 5.92, "rms_fermi_velocity_1e5_m_per_s": 13.8, "resistivity_times_mean_free_path_1e-16_ohm_m2": 19.3, "lowest_plasma_frequency_eV": 0.24, "highest_plasma_frequency_eV": 7.25, "resistivity_times_mean_free_path_along_best_axis_1e-16_ohm_m2": 12.9, "resistivity_times_mean_free_path_along_worst_axis_1e-16_ohm_m2": null}, "structure": {"origin_choice": 2, "cell": {"a": 4.046, "c": 13.378}, "sites": [["La", "2c", 0.25, 0.25, 0.0941], ["O", "2a", 0.75, 0.25, 0], ["Te", "2c", 0.25, 0.25, 0.6247], ["S", "2c", 0.25, 0.25, 0.3841], ["S", "2c", 0.25, 0.25, 0.8029]], "relaxed_in": "r²SCAN", "starting_structure": "a calculated one from the Alexandria database"}, "ground_state": {"method": "r²SCAN", "program": "dft", "energy_above_hull_meV_per_atom": 30, "magnetic_order": "none"}, "notes_on_the_results": {"notes": ["The plasma frequency is 7.25 eV in the ab plane and 0.24 along c, with a root mean square of 5.92. On their own k-mesh, these sums have 0.16 states per eV and atom at the Fermi level.", "The resistivity times λ is 12.9 × 10⁻¹⁶ Ω m² in the ab plane and 9500 along c, with a harmonic mean of 19.3. A product of over 999 isn't given as a value, since it is only rough, and the k-mesh's noise can make it far too low."]}, "run_times": {"this_property": ["r²SCAN single point with band energies (10 atoms, 196 k-points, bands at 45 k-points): 16 s on 4 vCPUs (AMD EPYC).", "r²SCAN single point with band energies, 12 runs (10 atoms, 196 k-points): from 9 s (bands at 110 k-points) to 34 s (bands at 1,444 k-points) on 16 vCPUs (AMD EPYC), summing to 4.0 min.", "BoltzTraP2, band interpolation and Boltzmann transport, 5 runs (10 atoms, 4 bands): from 4 s (243 irreducible k-points) to 16 s (1,598 irreducible k-points) on 4 vCPUs (AMD EPYC), summing to 37 s.", "BoltzTraP2, band interpolation and Boltzmann transport (10 atoms, 4 bands, 4,332 irreducible k-points): 81 s on 32 vCPUs (AMD EPYC).", "Together these used 1.9 vCPU-hours."]}}